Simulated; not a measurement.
{"formula": "La2SnTe5", "space_group": "Pbam", "property": "electric field gradients and quadrupole couplings", "method": {"name": "r²SCAN+rVV10", "program": "dft", "known_error": "In our tests on 74 crystals, 83 quadrupole couplings of various elements lay typically 10% from the measured ones, and within 25% four times in five, though small ones can be far off."}, "notes": ["The gradients are for atoms at rest. Vzz is the tensor's principal value of largest size. A coupling is the size of eQVzz/h, for the isotope's tabulated quadrupole moment Q (Stone, IAEA, INDC(NDS)-0833, 2021). A site's number counts its element's sites in the structure's order.", "Spin–orbit coupling is left out, which can move the gradients at and beside Sn and Te. In our tests it moved some heavy elements' by next to nothing, and Bi's in Bi₂Se₃ by over half."], "caution": "Some of these results are doubtful; see the notes after them.", "structure": {"cell": {"a": 8.657, "b": 12.814, "c": 4.543}, "sites": [["La", "4g", 0.0763, 0.3277, 0], ["Sn", "2b", 0, 0, 0.5], ["Te", "2d", 0, 0.5, 0.5], ["Te", "4g", 0.2035, 0.0644, 0], ["Te", "4h", 0.146, 0.7909, 0.5]], "relaxed_in": "r²SCAN+rVV10", "starting_structure": "a guess, made by putting other elements into another crystal's structure, and relaxing or resizing it with learned potentials"}, "values": {"sites": {"La": {"Vzz_1e21_V_per_m2": -3.43, "asymmetry": 0.66, "Vzz_axis": "along c", "isotope": "139La", "quadrupole_coupling_size_MHz": 17.1, "highest_NQR_line_MHz": 3.5}, "Sn": {"Vzz_1e21_V_per_m2": null}, "Te1": {"Vzz_1e21_V_per_m2": 19.9, "asymmetry": 0.11}, "Te2": {"Vzz_1e21_V_per_m2": 24.1, "asymmetry": 0.92}, "Te3": {"Vzz_1e21_V_per_m2": 12.4, "asymmetry": 0.2}}}, "ground_state": {"method": "r²SCAN+rVV10", "program": "dft", "energy_above_hull_meV_per_atom": 43, "magnetic_order": "none"}, "notes_on_the_results": {"notes": ["In 10²¹ V/m², Vzz comes out as −0.24 (asymmetry 0.26) at Sn. That isn't given as a value, since it changes much with the k-points.", "At Te1, Te2 and Te3, a coarser mesh of k-points may change the gradient by up to a quarter, or by 0.04 × 10²¹ V/m² where it is small.", "Where the asymmetry is near 1, Vzz's sign and axis say little."]}, "run_times": {"this_property": ["r²SCAN+rVV10 single point with electric field gradients, 2 runs (16 atoms): 20 s (180 k-points) and 24 s (384 k-points) on 16 vCPUs (AMD EPYC)."]}}